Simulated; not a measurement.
{"formula": "YPd4Al8", "space_group": "I4/mmm", "property": "Bader charges", "method": {"name": "r²SCAN, with Bader's analysis of the density", "program": "our DFT code", "known_error": "In our tests on over 100 crystals, our DFT code's and VASP's mean charges of an element differed by 0.01 e in the median, and by about 0.3 e at most, in perchlorates, where our DFT code's match a calculation with all the electrons."}, "notes": ["Sites are numbered by element in the order of the structure's list, and are given only where an element's atoms differ by 0.05 e or more.", "A Bader charge is not an oxidation state: in a salt it's usually smaller, and in an alloy it also counts how the atoms share the space.", "Our own script averages the atoms' charges, and gives any maximum of the density on a bond between two like atoms of a non-metal or metalloid to those atoms.", "Electrons between the atoms, as in an electride, count as an atom's unless the density has a maximum there."], "structure": {"cell": {"a": 8.79, "c": 5.393}, "sites": [["Y", "2a", 0, 0, 0], ["Pd", "8f", 0.25, 0.25, 0.25], ["Al", "8i", 0.3484, 0, 0], ["Al", "8j", 0.2789, 0.5, 0]], "relaxed_in": "r²SCAN", "starting_structure": "a calculated one from the Alexandria database"}, "values": {"mean_charges_e": {"Y": 1.62, "Pd": -2.44, "Al": 1.02}, "charges_of_unlike_sites_e": {"Al1": 0.79, "Al2": 1.24}, "mean_basin_volumes_Å3": {"Y": 15.7, "Pd": 25.4, "Al": 11.4}}, "ground_state": {"method": "r²SCAN", "program": "our DFT code", "energy_above_hull_meV_per_atom": 38, "magnetic_order": "none"}, "run_times": {"this_property": ["Our DFT code, r²SCAN single point with Bader charges (13 atoms, 500 k-points): 61 s on 4 vCPUs (AMD EPYC)."]}}